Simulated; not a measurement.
{"formula": "AlTaS4", "space_group": "P2/m", "property": "Seebeck coefficient against doping and temperature", "of": {"carriers": "holes"}, "method": {"name": "Boltzmann equation at a constant relaxation time, on HSE06's bands with spin–orbit coupling, as our own script fitted them to its levels and r²SCAN's", "program": "The DFT code and BoltzTraP2 26.3.1", "known_error": "In our tests on 16 doped crystals with gaps under 1 eV in r²SCAN, it missed 66 measured coefficients by 20 μV/K in the median, and nine in ten by under 70."}, "notes": ["BoltzTraP2 interpolated the bands from 504 k-points that symmetry leaves distinct, and misses further points near the edges by about 1 meV.", "The undoped values hang on the gap, and the coefficient above all on the assumption that electrons and holes have the same relaxation time. At 300 K they hold only for a perfect crystal, since a real one's defects can outnumber so few carriers. At 300 K the coefficient can be tens of μV/K off, since the sums count no state over 18 kT from the Fermi level.", "Each mass is that of one parabolic band with as many holes and the same conductivity or Seebeck coefficient. Those are of the holes alone, and count the undoped crystal's own among them.", "The values without an axis are for grains of all orientations side by side. In so low a symmetry the axes are the conductivity's principal ones, which are found anew at each doping and temperature.", "While one sign of carrier conducts, the coefficient depends on how the relaxation time changes with energy, and not on its length. The second set of values has scattering in proportion to the density of states, which in doped crystals missed measurements by more, nearly always falling short, and sometimes had the wrong sign.", "Doping only moves the Fermi level in the static crystal's bands, which is crude at 10²¹ per cm³. Phonon drag and polarons are left out, and whether the crystal can be so doped or so heated isn't calculated."], "caution": "Some of these results are doubtful; see the notes after them.", "values": {"net_doping_per_cm3": [1e+18, 1e+19, 1e+20, 1e+21], "seebeck_coefficient_microvolt_per_K": {"300 K": [471, 280, 133, 58], "600 K": [426, 416, 240, 110], "900 K": [-113, 265, 306, 150]}, "seebeck_coefficient_with_scattering_by_density_of_states_microvolt_per_K": {"300 K": [379, 191, 48, 29], "600 K": [296, 302, 131, 53], "900 K": [-218, 96, 194, 78]}, "seebeck_coefficient_by_axis_microvolt_per_K": {"best conducting": {"300 K": [465, 273, 118, 40], "600 K": [560, 390, 208, 79], "900 K": [-349, 422, 270, 114]}, "second": {"300 K": [482, 294, 152, 82], "600 K": [95, 452, 283, 149], "900 K": [300, 11, 351, 190]}, "third": {"300 K": [503, 319, 205, 67], "600 K": [539, 489, 303, 118], "900 K": [267, 412, 345, 155]}}, "conductivity_over_relaxation_time_1e18_per_ohm_m_s": {"300 K": [0.053, 0.52, 4.4, 32], "600 K": [0.051, 0.41, 3.8, 32], "900 K": [0.43, 0.51, 3.5, 31]}, "conductivity_over_relaxation_time_by_axis_1e18_per_ohm_m_s": {"best conducting": {"300 K": [0.12, 1.2, 9.5, 47], "600 K": [0.089, 0.81, 7.2, 44], "900 K": [0.81, 0.7, 5.6, 40]}, "second": {"300 K": [0.026, 0.26, 2.3, 26], "600 K": [0.043, 0.25, 2.5, 29], "900 K": [0.33, 0.58, 2.8, 31]}, "third": {"300 K": [0.013, 0.13, 1.3, 24], "600 K": [0.02, 0.17, 1.8, 23], "900 K": [0.15, 0.25, 2.0, 21]}}, "undoped_seebeck_coefficient_microvolt_per_K": {"300 K": -330, "600 K": -223, "900 K": -164}, "undoped_seebeck_coefficient_with_scattering_by_density_of_states_microvolt_per_K": {"300 K": -400, "600 K": -275, "900 K": -248}, "undoped_seebeck_coefficient_by_axis_microvolt_per_K": {"best conducting": {"300 K": -932, "600 K": -534, "900 K": -372}, "second": {"300 K": 662, "600 K": 355, "900 K": 237}, "third": {"300 K": -221, "600 K": 157, "900 K": 274}}, "undoped_conductivity_over_relaxation_time_1e18_per_ohm_m_s": {"300 K": 4.7e-05, "600 K": 0.036, "900 K": 0.44}, "undoped_conductivity_over_relaxation_time_by_axis_1e18_per_ohm_m_s": {"best conducting": {"300 K": 8e-05, "600 K": 0.069, "900 K": 0.89}, "second": {"300 K": 4.8e-05, "600 K": 0.03, "900 K": 0.31}, "third": {"300 K": 1.3e-05, "600 K": 0.011, "900 K": 0.14}}, "undoped_carriers_of_each_sign_per_cm3": {"300 K": 320000000000000.0, "600 K": 2.9e+17, "900 K": 3.9e+18}, "fermi_level_below_the_valence_band_top_eV": {"300 K": [-0.07, -0.01, 0.08, 0.24], "600 K": [-0.22, -0.1, 0.03, 0.23], "900 K": [-0.29, -0.21, -0.04, 0.2]}, "conductivity_mass_in_electron_masses": {"300 K": [0.53, 0.54, 0.64, 0.88], "600 K": [0.69, 0.69, 0.74, 0.89], "900 K": [0.79, 0.79, 0.82, 0.92]}, "seebeck_mass_in_electron_masses": {"300 K": [0.84, 0.87, 1.1, 2.0], "600 K": [1.3, 1.3, 1.4, 2.0], "900 K": [1.6, 1.6, 1.7, 2.0]}, "highest_power_factor_over_relaxation_time_1e10_W_per_m_K2_s": {"300 K": 11, "600 K": 38, "900 K": 69}, "doping_at_that_power_factor_per_cm3": {"300 K": 6e+20, "600 K": 1e+21, "900 K": 1e+21}, "seebeck_coefficient_at_that_power_factor_microvolt_per_K": {"300 K": 73, "600 K": 110, "900 K": 150}, "with_a_coefficient_of_at_least_100_microvolt_per_K": {"highest_power_factor_over_relaxation_time_1e10_W_per_m_K2_s": {"300 K": 9.7}, "doping_at_that_power_factor_per_cm3": {"300 K": 3e+20}, "seebeck_coefficient_at_that_power_factor_microvolt_per_K": {"300 K": 101}}, "gap_of_these_bands_eV": 0.55}, "structure": {"cell": {"a": 6.035, "b": 3.431, "c": 6.254, "beta": 109.13}, "sites": [["Al", "1a", 0, 0, 0], ["Ta", "1e", 0.5, 0.5, 0], ["S", "2m", 0.2567, 0, 0.7553], ["S", "2n", 0.237, 0.5, 0.2262]], "relaxed_in": "r²SCAN+rVV10", "starting_structure": "a calculated one from the Alexandria database"}, "ground_state": {"method": "r²SCAN+rVV10", "program": "dft", "energy_above_hull_meV_per_atom": 47, "magnetic_order": "none"}, "notes_on_the_results": {"notes": ["The bands are r²SCAN's, corrected by a fit to HSE06's own levels at 68 k-points. Near the edges the fit misses a point that is left out of it by about 4 meV, on average.", "The bands have a gap of 0.55 eV, against a gap of 0.17 eV in r²SCAN with spin–orbit coupling.", "Within 0.3 eV of their top, the valence bands have maxima at Γ (one valley) and at Γ (one valley, 0.17 eV lower).", "The undoped crystal's own electrons and holes change the coefficient by 10 μV/K or more up to 10¹⁸ per cm³ at 600 K and up to 10¹⁹ at 900 K, and the second set's often at heavier doping and lower temperature too. Those values, of which some even have their sign reversed, hang on the gap, and on giving electrons and holes the same relaxation time.", "The highest power factor is sought among the dopings of 10¹⁷ to 10²¹ per cm³ that give the coefficient the carriers' own sign, and leave the Fermi level within 0.5 eV of the gap. At 600 and 900 K it is still rising at one of those limits. At 300 K its coefficient is under 100 μV/K in size, so the carriers' own conduction of heat would leave a poor thermoelectric.", "The remaining notes are on the crystal's structure and ground state.", "In r²SCAN+rVV10, a gap as narrow as this crystal's is often half the real one, or less."]}, "run_times": {"this_property": ["r²SCAN single point, 2 runs (6 atoms): 6 s (80 k-points) and 9 s (324 k-points) on 4 vCPUs (AMD EPYC).", "r²SCAN single point with band energies (6 atoms, 180 k-points, bands at 295 k-points): 7 s on 16 vCPUs (AMD EPYC).", "r²SCAN single point with band energies (6 atoms, 180 k-points, bands at 21 k-points): 8 s on 4 vCPUs (AMD EPYC).", "r²SCAN+SOC single point with band energies, 5 runs (6 atoms, 144 k-points): from 6 s (bands at 9 k-points) to 17 s (bands at 266 k-points) on 16 vCPUs, summing to 54 s.", "Gaussian-process model of a hybrid's correction to the bands, 3 runs: 1 s each on 4 vCPUs (AMD EPYC), summing to 3 s.", "HSE06+SOC single point with band energies, 2 runs (6 atoms, 54 k-points, light settings): 17 s (bands at 20 k-points) and 43 s (bands at 28 k-points) on 16 vCPUs.", "BoltzTraP2, band interpolation and Boltzmann transport (6 atoms, 5 bands, 504 irreducible k-points): 6 s on 4 vCPUs (AMD EPYC).", "BoltzTraP2, band interpolation and search for valleys (6 atoms, 5 bands, 504 irreducible k-points): 5 s on 4 vCPUs (AMD EPYC).", "Together these used 35 vCPU-minutes."]}}